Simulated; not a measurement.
{"formula": "HfPd12Al3", "space_group": "P4/mmm", "property": "optical response and colour of a metal", "method": {"name": "r²SCAN", "program": "dft", "known_error": "In our tests on 21 metals, its reflectance near 633 nm missed the measured one by 4 percentage points in the median, but by 19 to 28 in copper, TiN and AuAl₂, and in an earlier test by 38 in VN."}, "notes": ["The spectrum is that of independent particles, without local fields or spin–orbit coupling. The free electrons' damping isn't calculated, but taken as 0.1 eV. The transitions between bands are smeared by 0.1 eV, and their lifetimes, which would smooth peaks and dips, are left out.", "A reflectance is a flat surface's at normal incidence, and the colour is that of its mirror reflection in daylight. They and ε are means over polarisations. The film is free-standing and has that mean ε, and the sunlight is AM1.5G. The sphere is far smaller than the wavelength, and a value for a range is a mean over photon energy.", "The lowest plasmon is taken as the first energy at which ε₁ rises through zero with an ε₂ under 2, or under 5 if that zero is sharp."], "structure": {"cell": {"a": 3.92, "c": 15.458}, "sites": [["Hf", "1a", 0, 0, 0], ["Pd", "1c", 0.5, 0.5, 0], ["Pd", "1d", 0.5, 0.5, 0.5], ["Pd", "2h", 0.5, 0.5, 0.253], ["Pd", "4i", 0, 0.5, 0.1297], ["Pd", "4i", 0, 0.5, 0.3768], ["Al", "1b", 0, 0, 0.5], ["Al", "2g", 0, 0, 0.257]], "relaxed_in": "r²SCAN", "starting_structure": "a calculated one from the Alexandria database"}, "values": {"unscreened_plasma_energy_of_free_electrons_eV": 3.79, "least_unscreened_plasma_energy_over_polarisations_eV": 2.81, "polarisation_of_plasmon_and_onset": "across c", "lowest_plasmon_eV": null, "interband_onset_eV": null, "reflectance_percent": {"450 nm": 61, "550 nm": 63, "633 nm": 61, "650 nm": 60}, "permittivity_at_633_nm": {"ε1": 5.3, "ε2": 36}, "interband_ε2": {"0.5 eV": 55, "0.75 eV": 39, "1 eV": 25, "1.25 eV": 22, "1.5 eV": 22, "2 eV": 35, "3 eV": 13, "5 eV": 6.6}, "colour_CIELAB": {"L*": 83, "a*": -3, "b*": 1, "C*": 3}, "sunlight_absorbed_by_an_opaque_piece_percent": 41, "daylight_through_a_10_nm_film_percent": 13, "width_of_hyperbolic_range_eV": 0.0, "absorption_of_a_small_sphere_in_water_um2_per_um3": {"400 to 700 nm": 12, "700 to 1350 nm": 4.9}, "mean_interband_ε2_from_800_to_2500_nm": 30}, "ground_state": {"method": "r²SCAN", "program": "dft", "energy_above_hull_meV_per_atom": 32, "magnetic_order": "none"}, "notes_on_the_results": {"notes": ["The free electrons' plasma energy is 3.79 eV (4.2 across c and 2.8 along c). The plasmon is given for light polarised across c, where the crystal conducts best. That polarisation's ε₁ first rises through zero at 1.03 eV, but with an ε₂ of 23 that is too damped to count as a plasmon. That polarisation has no plasmon up to 24 eV.", "Up to 8 eV, the mean ε₂ of the transitions between bands has a local peak of 35 at 2.0 eV. For light polarised across c, the ε₂ of the transitions between bands is already over 1 at 0.3 eV, the lowest energy that is looked at, so no onset is given.", "The absorption of a small sphere of it in water has no strong, clear peak between 0.5 and 5 eV, but rises to 78 μm² per μm³ by 5 eV. The sphere's plasmon needs ε₁ near −3.5 and a small ε₂.", "From 1.03 eV to 1.22 eV, ε₁ is negative for one polarisation and positive for another, and that is the widest of several such stretches. But to count as hyperbolic it has to be larger in size than ε₂ in both, and no such range is 0.05 eV wide. Within that stretch it comes nearest at 1.14 eV, where ε is 3.8 + 22i across c and −4.5 + 24i along c."]}, "run_times": {"this_property": ["r²SCAN single point with independent-particle optics (16 atoms, 256 k-points, 128-point k-mesh for the optics, 266 bands, k·p interpolation between the k-points): 5.4 min on 4 vCPUs (Intel Xeon)."]}}